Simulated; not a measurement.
{"formula": "Nb3Mn2Al3", "space_group": "Immm", "property": "magnetic ground state among collinear orders", "method": {"name": "r²SCAN", "program": "dft", "known_error": "On metals of V to Ni other than oxides and halides in our tests, it told rightly whether a magnet has a net moment or is an antiferromagnet in 82 of 96, made strong magnets' net moments 14% too large on average, and gave moments to 13 of 22 that have no magnetic order. Its competing phases and elements may have used any of our builds. Put on one zero, their energies agreed within 0.13 meV per atom in nine of ten, but about one magnetic run in fifty ended in another state."}, "notes": ["The moments are spins alone, and a site's is that within a sphere whose radius is about 0.4 of its atom's shortest bond.", "A label such as Nb2 counts that element's sites, in the structure's order.", "Plain r²SCAN's moments in the antiferromagnetic metals that we tested were about right where the measured ones are large, but 1 to 2 μB too high where those are about 2 μB or less. Plain r²SCAN also gives moments, small or large, to many metals that have no magnetic order."], "caution": "Some of these results are doubtful; see the notes after them.", "values": {"magnetic_order": "antiferromagnetic", "kind_of_order_is_decided_in_this_method": true, "net_moment_μB_per_formula_unit": 0.0, "site_moments_μB": {"Nb2": [0.44, -0.44], "Mn": [3.26, -3.26], "Al2": [0.04, -0.04]}, "list_of_orders": [{"order": "the ground state's order (spins opposed in none of the Mn–Mn pairs at 2.89 Å, none at 4.11 Å and all at 7.59 Å)", "energy_meV_per_magnetic_atom": -24}, {"order": "parallel spins", "energy_meV_per_magnetic_atom": 0}, {"order": "spins opposed in half of the Mn–Mn pairs at 2.89 Å, all at 4.11 Å and all at 7.59 Å", "energy_meV_per_magnetic_atom": 90}, {"order": "spins opposed in half of the Mn–Mn pairs at 2.89 Å, none at 4.11 Å and none at 7.59 Å", "energy_meV_per_magnetic_atom": 91}, {"order": "spins opposed in all of the Mn–Mn pairs at 2.89 Å, none at 4.11 Å and all at 7.59 Å", "energy_meV_per_magnetic_atom": 259}]}, "structure": {"cell": {"a": 4.107, "b": 4.068, "c": 15.234}, "sites": [["Nb", "2a", 0, 0, 0], ["Nb", "4j", 0.5, 0, 0.3704], ["Mn", "4i", 0, 0, 0.249], ["Al", "2c", 0.5, 0.5, 0], ["Al", "4j", 0.5, 0, 0.1364]], "relaxed_in": "r²SCAN", "starting_structure": "a calculated one from the Alexandria database"}, "ground_state": {"method": "r²SCAN", "program": "dft", "energy_above_hull_meV_per_atom": 66}, "notes_on_the_results": {"notes": ["By their coarse meshes of k-points, the list's energies can be several meV off.", "Spins are parallel out to 6.49 Å, and opposed in all of the Mn–Mn pairs at 7.59 Å and in all at 7.65 Å. The spins form alternating (001) layers, 7.6 Å apart.", "This is the lowest state found from 23 collinear starts. The list's distances and energies, per Mn, are from rougher runs with fewer k-points, on one structure close to the final one. With the two compared states relaxed and with the full k-points, this state lies 16.0 meV per Mn below the state whose large Mn spins are parallel. The list leaves out further states, from +131 up."]}}